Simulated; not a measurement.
{"title": "Surface group's replacement, on hydroxylated wurtzite ZnO(0001), with 5.6 bridging OH per nm²: EtOH replaces a surface OH with OEt, releasing H₂O", "sort": "surface group's replacement", "process": "Steps of this sort occur in a surface's treatment before or during atomic layer deposition. These molecules and this surface are one of many combinations that were calculated for comparison, and need not be a working process.", "equation": "OH* + EtOH → OEt* + H₂O", "notation": "A star marks what is bound to the surface.", "surface": "hydroxylated wurtzite ZnO(0001), with 5.6 bridging OH per nm²", "molecules": ["EtOH, ethanol", "H₂O, water"], "series": [{"series": "on several surfaces: EtOH replaces a surface OH with OEt, releasing H₂O", "what_changes": "the surface", "here": "hydroxylated wurtzite ZnO(0001), with 5.6 bridging OH per nm²"}, {"series": "on hydroxylated wurtzite ZnO(0001), with 5.6 bridging OH per nm²: HY replaces a surface OH with Y, releasing H₂O", "what_changes": "the molecule HY", "here": "EtOH"}], "method": {"slab": "The slab was cut from the bulk crystal, with 4 bilayers, of which the lowest 2 are held. It has one OH for every two top Zn, at places that were sought with the learned potential PET-MAD and ranked in r²SCAN+rVV10. Its back has H on half of the O, which fills its bands. The cell has r²SCAN+rVV10's own lattice constants. The slab is undoped, so the field of the crystal's spontaneous polarisation isn't screened by carriers. For this record DFT relaxed all but the 54 held atoms of the slab's 114 (Zn₄₈H₁₂O₅₄), in a periodic cell of 11.17 by 11.17 Å at 120° (1.08 nm²) that is 30 Å high.", "dft": "Plane-wave PAW DFT in our DFT code, with a cutoff of 540 eV (around which the plane waves fade out), the Γ point alone, Gaussian smearing of 0.01 eV and a dipole correction. Each gas is one molecule in a box, at the same cutoff. Structures were converged on r²SCAN+rVV10's own forces, to 0.03 eV/Å unless a doubt says otherwise, by our optimiser, in which a learned potential only chooses the next point. Each energy is then a single point with a search for lower electronic states, magnetic ones included. The values in HSE06-D3(BJ), rev-vdW-DF2, RPBE and ωB97M-V are such single points on r²SCAN+rVV10's structures, and not those methods' own minima or saddles. RPBE has no dispersion term, so can put a state that dispersion binds, as it does a large adsorbed molecule, far too high.", "search": "Paths were searched with the potential PET-MAD (PET-MAD-S 1.6, learned from r²SCAN without spin), with D3(BJ) added. From 6 choices of reacting atoms it relaxed 211 poses with the bonds half made, tried to climb from 33 of them to saddles, and drove the bonds from 20 other starts, and found 35 paths, repeats included. The choices were of these sorts: in place of an OH bonded to three Zn, with the molecule's hydrogen going straight to the OH; in place of an OH bonded to three Zn, with the molecule's proton passed on by an OH bonded to three Zn. A second learned potential made 171 further searches for saddles and relaxed 200 poses of the adsorbed gas. 8 of the lowest paths were then tried in DFT. The record gives one that runs downhill from the gas if there is one, and otherwise the lowest, preferring those without side reactions. Each saddle has a negative curvature in DFT, and was followed down on both sides. A lower path, or another reaction altogether, may exist. Any barrier between the gas and the path's start wasn't searched for in DFT.", "zero_point_terms": "They are harmonic, from the vibrations of 19 atoms at and around the reacting bonds, with all the others held. Each is for r²SCAN+rVV10's own states, and needn't suit a method whose value is between others. None is given for a value whose free molecule isn't wholly among those atoms. ", "warnings": "The optimiser's points go through the program's interface for dynamics, which can warn of a trajectory's energy whenever the search jumps to an unrelated structure. A real change of electronic state at a given structure shows against its single point, and is then listed as a doubt."}, "known_errors": ["This sort of step hasn't been checked against measurements. Where 17 of our saddles' energies from the gas were set against experiments, mostly for small molecules on silicon and metals, r²SCAN+rVV10 was off by 0.38 eV on average (70% of their mean size), and too low in 16. On the same structures the error was 0.30 eV (55%) in rev-vdW-DF2, 0.28 eV (51%) in RPBE.", "In 97 random steps of this kind, searched with one potential, a second search with twice the tries found a path more than 0.1 eV lower, or one with no barrier, in 16, where barriers averaged 0.9 eV. Three slower ones hadn't ended, and neither search can find a mechanism that wasn't among its routes.", "On our structures, mostly of non-metals, VASP's single points repeated 133 of r²SCAN+rVV10's barriers to 0.008 eV on average (1% of their mean size), and 159 reaction energies to 0.012 eV (1%). A finer k-mesh moved such values by under 0.01 eV on average (under 1%), and by 0.17 eV at most.", "Energies are electronic ones, extrapolated to no smearing, with no zero-point, thermal or entropy terms and no spin–orbit coupling. They hold for this slab and coverage, and the slab's size wasn't varied for this case."], "doubts": ["Some of these results are doubtful; see the notes after them."], "reacting_bonds": {"site_and_mechanism": "in place of an OH bonded to three Zn, with the molecule's proton passed on by an OH bonded to three Zn", "bonds_to_form": ["Zn102–O117", "H123–O103", "H109–O106"], "bonds_to_break": ["O117–H123", "O103–H109"], "bonds_free_to_break_or_stay": ["Zn92–O106", "Zn94–O106", "Zn102–O106"]}, "outcome": "One saddle was found on the path. The path's largest rise is from the path's start to the products apart.", "values": [{"quantity": "barrier, for a later part of the step"}, {"quantity": "saddle's energy from the gas, for a later part of the step"}, {"quantity": "reverse barrier, for a part of the step"}, {"quantity": "largest rise"}, {"quantity": "adsorption energy", "definition": "The energy of the adsorbed complex less that of the reactants apart. It's negative where the gas binds, before it reacts. Places near the reacting sites were searched, and DFT also began from the lowest pose of a separate search over the whole face.", "eV": {"r²SCAN+rVV10": -1.24, "HSE06-D3(BJ)": -1.25, "rev-vdW-DF2": -1.12, "RPBE": -0.37, "ωB97M-V": -1.11}, "agreement": "The slab's 4 methods with dispersion agree on the sign, and span 0.14 eV, or 11% of r²SCAN+rVV10's value. RPBE, without dispersion, has the same sign as r²SCAN+rVV10."}, {"quantity": "reaction energy"}, {"quantity": "reaction energy to the lowest product found"}, {"quantity": "reaction energy before anything leaves"}, {"quantity": "desorption energy of what leaves"}], "notes": ["In the potential, 2 of the 35 paths that were found reached the product with no saddle.", "No rate is given, since the barrier or the vibrations that were calculated don't support one."], "states": {"about": "All of these are r²SCAN+rVV10's, unless a key names another method. An atom's number is its place in the cell, and a bonded neighbour is any atom within about 1.3 times the sum of the covalent radii, which at a saddle can be a mere contact. Energies count from the surface before the step, with any arriving gas far away. An imaginary wavenumber is from DFT's curvature along a direction that the optimiser's model gave, so its size is a lower limit. Stiff vibrations are the harmonic ones above 1300 cm⁻¹, of the atoms around the reacting bonds alone. A slab's gap and edges are those of the whole thin slab at its k-points, surface states and underside included, so they aren't the material's own. Where a molecule has no bound empty level, its LUMO is a state of its box. The dipole is the whole cell's, and is positive where its positive end is on top.", "in_order": [{"state": "the surface before the step", "is": "a minimum", "lengths_Å": {"H109–O106": 3.36, "O103–H109": 0.96, "Zn92–O106": 2.2, "Zn94–O106": 2.21, "Zn102–O106": 2.09}, "stiff_vibrations_per_cm": [3829, 3829], "bonded_neighbours_Å": {"Zn92": "O85 1.98, O83 2.05, O80 2.06, O106 2.20, O103 2.20", "Zn94": "O90 1.98, O80 2.05, O82 2.05, O105 2.20, O106 2.21", "Zn102": "O85 1.94, O90 1.94, O84 1.95, O106 2.09", "O103": "H109 0.96, Zn97 2.09, Zn92 2.20, Zn95 2.20", "O106": "H112 0.96, Zn102 2.09, Zn92 2.20, Zn94 2.21", "H109": "O103 0.96"}, "bader_charges_e": {"Zn92": 1.34, "Zn94": 1.34, "Zn102": 1.29, "O103": -1.25, "O106": -1.25, "H109": 0.54}, "gap_eV": {"r²SCAN+rVV10": 1.57, "HSE06-D3(BJ)": 2.86}, "band_edges_from_the_vacuum_eV": {"r²SCAN+rVV10": {"highest_filled": -4.23, "lowest_empty": -2.67}, "HSE06-D3(BJ)": {"highest_filled": -4.99, "lowest_empty": -2.13}}, "dipole_e_Å": 0.35}, {"state": "the arriving gas", "is": "a molecule of C₂H₆O", "lengths_Å": {"O117–H123": 0.96}, "stiff_vibrations_per_cm": [1329, 3829], "bonded_neighbours_Å": {"O117": "H123 0.96, C116 1.43", "H123": "O117 0.96"}, "bader_charges_e": {"O117": -1.11, "H123": 0.56}, "homo_lumo_gap_eV": {"r²SCAN+rVV10": 6.35, "HSE06-D3(BJ)": 6.97}}, {"state": "the adsorbed complex", "is": "a minimum off the path, the lowest that was found with the gas whole, which may lie at another site", "energy_eV": -1.24, "lengths_Å": {"O117–H123": 1.11, "O117–Zn91": 2.04, "H123–O108": 1.33}, "stiff_vibrations_per_cm": [1333, 1440, 1576, 3755, 3836], "bonded_neighbours_Å": {"Zn91": "O87 1.95, O82 1.97, O79 1.99, O117 2.04", "O108": "H114 0.96, Zn101 1.98", "O117": "H123 1.11, C116 1.43, Zn91 2.04", "H123": "O117 1.11"}, "bader_charges_e": {"Zn91": 1.3, "O108": -1.24, "O117": -1.22, "H123": 0.64, "sum over the atoms from the gas": -0.03}, "gap_eV": {"r²SCAN+rVV10": 1.63, "HSE06-D3(BJ)": 2.94}, "dipole_e_Å": -0.16, "other_bonds_since_the_reactants": "Zn91–O117 formed, and Zn91–O105, Zn91–O108, Zn93–O104 and Zn96–O108 parted"}, {"state": "the path's start", "is": "a minimum", "energy_eV": -1.31, "lengths_Å": {"Zn102–O117": 2.08, "H123–O103": 0.99, "H109–O106": 1.55, "O117–H123": 1.76, "O103–H109": 1.03, "Zn92–O106": 3.36, "Zn94–O106": 1.96, "Zn102–O106": 4.31}, "stiff_vibrations_per_cm": [1620, 2575, 3268, 3834], "bonded_neighbours_Å": {"Zn92": "O80 1.94, O85 1.95, O83 1.98, O103 2.03", "Zn94": "O106 1.96, O82 2.03, O90 2.03, O80 2.10", "Zn102": "O90 1.95, O84 1.96, O85 1.97, O117 2.08", "O103": "H123 0.99, H109 1.03, Zn92 2.03", "O106": "H112 0.96, Zn94 1.96", "H109": "O103 1.03", "O117": "C116 1.41, Zn102 2.08, Zn97 2.11", "H123": "O103 0.99"}, "bader_charges_e": {"Zn92": 1.3, "Zn94": 1.34, "Zn102": 1.29, "O103": -1.28, "O106": -1.24, "H109": 0.65, "O117": -1.21, "H123": 0.62, "sum over the atoms from the gas": -0.08}, "gap_eV": {"r²SCAN+rVV10": 1.63, "HSE06-D3(BJ)": 2.94}, "dipole_e_Å": 0.03, "other_bonds_since_the_reactants": "Zn97–O117 formed, and Zn95–O103 and Zn97–O103 parted"}, {"state": "the saddle", "is": "a saddle", "energy_eV": -1.2, "lengths_Å": {"Zn102–O117": 2.07, "H123–O103": 0.96, "H109–O106": 1.04, "O117–H123": 2.3, "O103–H109": 1.51, "Zn92–O106": 3.51, "Zn94–O106": 2.0, "Zn102–O106": 3.95}, "angles_deg": {"H123–O117–Zn102": 86, "O106–Zn102–O117": 97, "O117–H123–O103": 147, "H109–O103–H123": 112, "O103–H109–O106": 165, "Zn92–O106–H109": 41, "Zn94–O106–H109": 102, "Zn102–O106–H109": 59}, "imaginary_wavenumber_per_cm": 64, "stiff_vibrations_per_cm": [1601, 2413, 3512, 3808], "bonded_neighbours_Å": {"Zn92": "O103 1.93, O85 1.97, O80 2.00, O83 2.01", "Zn94": "O80 1.97, O82 1.98, O90 1.99, O106 2.00", "Zn102": "O84 1.96, O85 1.97, O90 1.97, O117 2.07", "O103": "H123 0.96, Zn92 1.93", "O106": "H112 0.98, H109 1.04, Zn94 2.00", "H109": "O106 1.04", "O117": "C116 1.41, Zn102 2.07, Zn97 2.07", "H123": "O103 0.96"}, "bader_charges_e": {"Zn92": 1.3, "Zn94": 1.31, "Zn102": 1.3, "O103": -1.25, "O106": -1.27, "H109": 0.65, "O117": -1.22, "H123": 0.55}, "gap_eV": {"r²SCAN+rVV10": 1.64, "HSE06-D3(BJ)": 2.95}, "dipole_e_Å": -0.18, "other_bonds_since_the_reactants": "Zn97–O117 formed, and Zn94–O105, Zn95–O103 and Zn97–O103 parted"}, {"state": "the path's end", "is": "a minimum", "energy_eV": -1.22, "lengths_Å": {"Zn102–O117": 2.12, "H123–O103": 0.96, "H109–O106": 1.02, "O117–H123": 3.19, "O103–H109": 1.55, "Zn92–O106": 3.57, "Zn94–O106": 2.01, "Zn102–O106": 4.06}, "stiff_vibrations_per_cm": [1570, 2652, 3432, 3854], "bonded_neighbours_Å": {"Zn92": "O103 1.92, O85 1.97, O80 2.00, O83 2.01", "Zn94": "O80 1.97, O82 1.98, O90 1.99, O106 2.01", "Zn102": "O84 1.94, O85 1.96, O90 1.98, O117 2.12", "O103": "H123 0.96, Zn92 1.92", "O106": "H112 0.98, H109 1.02, Zn94 2.01", "H109": "O106 1.02", "O117": "C116 1.41, Zn97 2.11, Zn102 2.12, Zn96 2.28", "H123": "O103 0.96"}, "bader_charges_e": {"Zn92": 1.3, "Zn94": 1.31, "Zn102": 1.29, "O103": -1.25, "O106": -1.27, "H109": 0.65, "O117": -1.21, "H123": 0.54}, "gap_eV": {"r²SCAN+rVV10": 1.63, "HSE06-D3(BJ)": 2.95}, "dipole_e_Å": -0.1, "other_bonds_since_the_reactants": "Zn96–O117 and Zn97–O117 formed, and Zn94–O105, Zn95–O103 and Zn97–O103 parted"}, {"state": "the surface after the step", "is": "a minimum", "lengths_Å": {"Zn102–O117": 2.19, "H123–O103": 0.96, "O117–H123": 3.32}, "stiff_vibrations_per_cm": [3829], "bonded_neighbours_Å": {"Zn92": "O85 1.94, O80 1.97, O83 2.01, O103 2.10", "Zn94": "O90 1.99, O82 2.06, O80 2.06, O105 2.18, O103 2.18", "Zn102": "O85 1.99, O84 2.00, O90 2.01, O117 2.19, O103 2.22", "O103": "H123 0.96, Zn92 2.10, Zn94 2.18, Zn102 2.22", "O117": "C116 1.41, Zn97 2.07, Zn102 2.19, Zn96 2.24", "H123": "O103 0.96"}, "bader_charges_e": {"Zn92": 1.29, "Zn94": 1.34, "Zn102": 1.33, "O103": -1.25, "O117": -1.21, "H123": 0.54}, "gap_eV": {"r²SCAN+rVV10": 1.58, "HSE06-D3(BJ)": 2.89}, "band_edges_from_the_vacuum_eV": {"r²SCAN+rVV10": {"highest_filled": -4.48, "lowest_empty": -2.9}, "HSE06-D3(BJ)": {"highest_filled": -5.27, "lowest_empty": -2.38}}, "dipole_e_Å": 0.2, "other_bonds_since_the_reactants": "Zn94–O103, Zn96–O117, Zn97–O117 and Zn102–O103 formed, and Zn95–O103 and Zn97–O103 parted"}, {"state": "the leaving gas", "is": "a molecule of H₂O", "lengths_Å": {"H109–O106": 0.96}, "stiff_vibrations_per_cm": [1642, 3812, 3912], "bonded_neighbours_Å": {"O106": "H112 0.96, H109 0.96", "H109": "O106 0.96"}, "bader_charges_e": {"O106": -1.13, "H109": 0.57}, "homo_lumo_gap_eV": {"r²SCAN+rVV10": 7.22, "HSE06-D3(BJ)": 7.97}}]}, "structures": {"about": "Positions in Å of the reacting groups and the atoms that hold them, with the vacuum along +z. The slab is periodic in its plane, so two bonded atoms may be printed a cell apart. The minima and saddles are r²SCAN+rVV10's.", "the path's start": "O80 1.82 6.37 14.79; O82 1.82 3.08 14.95; O83 1.79 9.77 14.96; O84 -3.85 6.44 14.87; O85 -0.88 8.03 14.58; O90 -0.97 4.96 14.84; Zn92 0.93 8.02 15.29; Zn94 0.87 4.72 15.67; Zn96 -4.99 8.00 15.54; Zn97 -2.01 9.42 15.35; Zn102 -1.95 6.57 15.35; O103 0.68 7.77 17.29; O106 1.72 5.44 17.29; H109 1.04 6.82 17.43; H112 1.67 4.86 18.06; C115 -2.88 6.42 18.51; C116 -2.86 7.85 18.00; O117 -2.00 7.97 16.89; H118 -3.27 5.75 17.73; H119 -3.52 6.32 19.39; H120 -1.88 6.09 18.77; H121 -3.88 8.17 17.74; H122 -2.52 8.52 18.80; H123 -0.31 7.76 17.34", "the saddle": "O80 1.90 6.44 14.83; O82 1.80 3.11 14.95; O83 1.79 9.73 15.00; O84 -3.87 6.40 14.82; O85 -0.92 8.03 14.63; O90 -0.99 4.94 14.85; Zn92 0.86 8.02 15.48; Zn94 0.92 4.82 15.40; Zn96 -4.85 8.03 15.59; Zn97 -2.05 9.45 15.35; Zn102 -1.99 6.56 15.38; O103 0.54 7.54 17.32; O106 1.07 5.07 17.38; H109 0.77 6.06 17.50; H112 0.37 4.44 17.64; C115 -2.84 6.43 18.55; C116 -2.79 7.89 18.13; O117 -2.51 8.01 16.75; H118 -3.62 5.91 17.98; H119 -3.05 6.32 19.61; H120 -1.88 5.95 18.34; H121 -3.76 8.38 18.37; H122 -2.03 8.42 18.73; H123 -0.36 7.80 17.53", "the path's end": "O80 1.91 6.44 14.83; O82 1.79 3.10 14.95; O83 1.80 9.73 15.00; O84 -3.88 6.37 14.80; O85 -0.90 8.02 14.67; O90 -0.98 4.95 14.84; Zn92 0.88 8.02 15.50; Zn94 0.93 4.83 15.38; Zn96 -4.79 8.03 15.66; Zn97 -2.07 9.46 15.31; Zn102 -2.02 6.56 15.34; O103 0.79 7.50 17.35; O106 1.12 4.99 17.37; H109 0.89 5.97 17.54; H112 0.39 4.38 17.61; C115 -2.57 6.40 18.46; C116 -2.66 7.87 18.09; O117 -2.76 8.02 16.69; H118 -3.46 5.87 18.09; H119 -2.51 6.26 19.54; H120 -1.68 5.95 18.01; H121 -3.54 8.33 18.57; H122 -1.78 8.40 18.48; H123 0.19 8.00 17.91"}, "notes_on_the_results": {"doubts": ["The old group bridged, but at the path's end O117 has no bond to Zn92 and Zn94. ", "At the path's start O117–H123 parted already. No saddle was located for that, and one may lie higher.", "Another proposed path, which might be lower, came to nothing in DFT. The path has a hump, at which no saddle was found.", "One of the potential's lowest adsorbed complexes reacted as DFT relaxed it, by this step or another, so there may be a way with no barrier, or a deeper well before the saddle."]}, "run_times": ["search for the step's paths with the learned potential PET-MAD and D3(BJ) (123 atoms): 7,867 s on 16 vCPUs (AMD EPYC).", "first guesses at the step's saddles with the learned potential PET-MAD and D3(BJ) (123 atoms): 348 s on 16 vCPUs (Intel Xeon).", "searches for saddles and their ends with a learned potential, and not DFT, 3 runs (123 atoms): 33 to 287 s each on one shared H100.", "turning groups about their bonds, with no energies: 3 s on 4 vCPUs (Intel Xeon).", "relaxations with a learned potential, and not DFT, 2 runs (120 to 123 atoms): 32 to 52 s each on one shared H100.", "checks of the proposed structures with the learned potential PET-MAD and D3(BJ), 2 runs (123 atoms): 51 to 312 s each on 8 vCPUs (AMD EPYC, Intel Xeon).", "r²SCAN+rVV10 relaxation in our DFT code, with the learned potential PET-MAD choosing the steps, 12 runs (114 to 123 atoms): 48 to 301 s each on 16 vCPUs (AMD EPYC, AMD EPYC 9755, Intel Xeon).", "r²SCAN+rVV10 single point in our DFT code, with a search for lower electronic states, 15 runs (114 to 123 atoms): 60 to 176 s each on 16 vCPUs (AMD EPYC, AMD EPYC 9755, Intel Xeon).", "r²SCAN+rVV10 relaxation of a molecule in our DFT code, with the learned potential PET-MAD choosing the steps, 2 runs (3 to 9 atoms): 13 to 20 s each on 8 vCPUs (AMD EPYC).", "r²SCAN+rVV10 single point of a molecule in our DFT code, with a search for lower electronic states, 2 runs (3 to 9 atoms): 16 to 22 s each on 8 vCPUs (AMD EPYC).", "r²SCAN+rVV10 search for saddles and their ends in our DFT code, with the learned potential PET-MAD choosing the steps (123 atoms): 4,216 s on 16 vCPUs (Intel Xeon).", "search for the lowest product with the learned potential PET-MAD and D3(BJ) (123 atoms): 567 s on 16 vCPUs (AMD EPYC).", "rev-vdW-DF2 single point in our DFT code, with a search for lower electronic states, 3 runs (114 to 123 atoms): 48 to 99 s each on 16 vCPUs (AMD EPYC, AMD EPYC 9755).", "RPBE single point in our DFT code, with a search for lower electronic states, 3 runs (114 to 123 atoms): 37 to 67 s each on 16 vCPUs (AMD EPYC, AMD EPYC 9755, Intel Xeon).", "HSE06-D3(BJ) single point in our DFT code, with a search for lower electronic states (120 atoms): 14 s on one H100.", "ωB97M-V single point in our DFT code, with a search for lower electronic states (120 atoms): 25 s on one H100.", "rev-vdW-DF2 single point of a molecule in our DFT code, with a search for lower electronic states, 2 runs (3 to 9 atoms): 15 to 26 s each on 8 vCPUs (AMD EPYC, Intel Xeon).", "RPBE single point of a molecule in our DFT code, with a search for lower electronic states, 2 runs (3 to 9 atoms): 9 s each on 8 vCPUs (AMD EPYC, Intel Xeon).", "HSE06-D3(BJ) single point of a molecule in our DFT code, with a search for lower electronic states, 2 runs (3 to 9 atoms): 23 to 27 s each on 8 vCPUs (AMD EPYC, Intel Xeon).", "ωB97M-V single point of a molecule in our DFT code, with a search for lower electronic states, 2 runs (3 to 9 atoms): 43 to 56 s each on 8 vCPUs (AMD EPYC, Intel Xeon).", "HSE06-D3(BJ) single point in our DFT code, with a search for lower electronic states (114 atoms): 17 s on one H200.", "ωB97M-V single point in our DFT code, with a search for lower electronic states (114 atoms): 24 s on one H200.", "rev-vdW-DF2 single points on 4 structures in our DFT code, with a search for lower electronic states (123 atoms): 158 s on 16 vCPUs (AMD EPYC).", "RPBE single points on 4 structures in our DFT code, with a search for lower electronic states (123 atoms): 207 s on 16 vCPUs (Intel Xeon).", "HSE06-D3(BJ) single points on 4 structures in our DFT code, with a search for lower electronic states (123 atoms): 55 s on one H100.", "ωB97M-V single points on 4 structures in our DFT code, with a search for lower electronic states (123 atoms): 94 s on one H100.", "r²SCAN+rVV10 force constants by finite differences in our DFT code, 6 runs (114 to 123 atoms): 720 to 2,174 s each on 16 vCPUs (AMD EPYC, AMD EPYC 9755, Intel Xeon).", "r²SCAN+rVV10 force constants by finite differences in our DFT code, 2 runs (3 to 9 atoms): 91 to 132 s each on 8 vCPUs (Intel Xeon).", "HSE06-D3(BJ) single point in our DFT code, with a search for lower electronic states (123 atoms): 423 s on 16 vCPUs (AMD EPYC 9755).", "ωB97M-V single point in our DFT code, with a search for lower electronic states (123 atoms): 1,195 s on 16 vCPUs (AMD EPYC 9755).", "search for paths from the adsorbed complex with the learned potential PET-MAD and D3(BJ) (123 atoms): 5,526 s on 8 vCPUs (AMD EPYC 9755)."]}